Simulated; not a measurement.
{"formula": "H4N2SO2", "space_group": "Fdd2", "property": "band gap", "method": {"name": "HSE06, without phonons or spin–orbit coupling, but for the values that name the coupling", "program": "dft", "known_error": "In our tests on crystals of molecules or rare-gas atoms, HSE06's gap was 2 to 4.6 eV narrower than our G₀W₀'s and 3.8 narrower than one measured band gap, though 0.3 above one edge of absorption."}, "values": {"band_gap_eV": 7.28, "gap_type": "direct", "valence_top_at": "Γ", "conduction_bottom_at": "Γ", "least_direct_gap_eV": 7.28, "band_gap_with_spin_orbit_eV": 7.28}, "structure": {"cell": {"a": 8.96, "b": 16.631, "c": 4.422}, "sites": [["O", "16b", 0.1238, 0.0335, 0], ["N", "16b", 0.0648, 0.4269, 0.8725], ["H", "16b", 0.0201, 0.1058, 0.4678], ["H", "16b", 0.1095, 0.1968, 0.778], ["S", "8a", 0, 0, 0.1648]], "relaxed_in": "r²SCAN+rVV10", "starting_structure": "a calculated one from the Materials Project"}, "ground_state": {"method": "r²SCAN+rVV10", "program": "dft", "energy_above_hull_meV_per_atom": 144, "band_gap_eV": 6.03, "magnetic_order": "none"}, "notes_on_the_results": {"notes": ["Spin–orbit coupling doesn't change the gap in r²SCAN on this structure, and so is taken not to change HSE06's."]}, "run_times": {"this_property": ["HSE06 single point with band energies (18 atoms, 75 k-points, bands at 5 k-points): 31 s on 16 vCPUs (Intel Xeon).", "r²SCAN single point, 2 runs (18 atoms): 12 s (75 k-points) and 28 s (320 k-points) on 4 vCPUs (Intel Xeon).", "r²SCAN single point with band energies (18 atoms, 75 k-points, bands at 97 k-points): 12 s on 16 vCPUs (Intel Xeon).", "r²SCAN single point with band energies (18 atoms, 75 k-points, bands at 12 k-points): 12 s on 4 vCPUs (Intel Xeon).", "r²SCAN+SOC single point with band energies (18 atoms, 75 k-points, with a search for the band edges over many further k-points): 24 s on 16 vCPUs (Intel Xeon).", "Together these used 21 vCPU-minutes.", "Of these, the runs added for a study of the band edges with spin–orbit coupling (methods run: r²SCAN, r²SCAN+SOC) used 13 vCPU-minutes.", "A calculation may also rest on runs that weren't added for it."]}}